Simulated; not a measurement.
{"formula": "ScTiIrGa", "space_group": "P4mm", "property": "orbital make-up of the electronic states", "method": {"name": "r²SCAN, with Löwdin's projections of the states", "program": "our DFT code", "known_error": "In our tests on 61 crystals, our DFT code and VASP agreed within 0.05 eV on a centre and 1 point on a share nine times in ten, but another choice of orbitals often changes a share by 10 to 60% of itself, and typically moves a centre by 0.1 eV, or by 0.3 for an early metal's d and 0.7 for a metal's p."}, "notes": ["Our DFT code projects the states on free atoms' orbitals, made orthogonal by Löwdin's method, and our own script averages over energy, so counts and shares are approximate.", "A shell's centre is the mean energy of the middle 80% of its filled states, over all its element's atoms, and its marks are the means around their 10% and 90% points. Its count includes its share of the bonds, so a formally empty shell has one too.", "Energies are from the Fermi level, and states are counted down to −12 eV, or −17 for Sc 3d, Ti 3d, Ga 4s and Ga 4p. A shell may have gaps between its marks, so its centre is a mean and needn't be a level. Weight in a distant band can pull a mark far out, and the centre too.", "Densities of states are of both spins, and are converged to about 5%, except beside narrow peaks and in dips. Those at the Fermi level are averaged over about 0.1 eV, so beside a steep edge they take in its tail.", "The rest of the states lies in shells that aren't named, such as most elements' outer s, or in no orbital, as between the atoms. Most metals' empty p shells aren't projected on, so their neighbours' counts and shares take in part of that weight.", "The d shell of Sc is wide enough to take in part of the neighbours' states, so its weight in the filled states and at the Fermi level can be too high.", "These states are calculated without spin–orbit coupling, which would split Ir 5d."], "values": {"filled_shells": {"Sc 3d": {"electrons_per_atom": 1.9, "centre_eV": -2.54, "lower_mark_eV": -5.4, "upper_mark_eV": -0.4}, "Ti 3d": {"electrons_per_atom": 2.9, "centre_eV": -2.72, "lower_mark_eV": -5.4, "upper_mark_eV": -0.4}, "Ir 5d": {"electrons_per_atom": 8.0, "centre_eV": -3.59, "lower_mark_eV": -4.9, "upper_mark_eV": -1.8}, "Ga 4s": {"electrons_per_atom": 1.2, "centre_eV": -7.15, "lower_mark_eV": -9.3, "upper_mark_eV": -3.1}, "Ga 4p": {"electrons_per_atom": 2.5, "centre_eV": -3.24, "lower_mark_eV": -6.8, "upper_mark_eV": -1.1}}, "states_at_the_fermi_level_per_eV_per_atom": 0.73, "mean_states_per_eV_per_atom_in_ranges_from_the_fermi_level": {"−1.5 to 0 eV": 0.44, "−0.3 to 0 eV": 0.62, "0 to 0.3 eV": 0.95, "0 to 1.5 eV": 1.33}, "shares_at_the_fermi_level_percent": {"Ti 3d": 39, "Sc 3d": 26, "Ir 5d": 22, "Ga 4p": 5, "Ga 4s": 2, "the rest": 7}, "states_at_the_fermi_level_per_eV_per_atom_of_its_element": {"Sc 3d": 0.75, "Ti 3d": 1.13, "Ir 5d": 0.65, "Ga 4s": 0.051, "Ga 4p": 0.15}}, "structure": {"cell": {"a": 3.196, "c": 6.495}, "sites": [["Sc", "1a", 0, 0, 0], ["Ti", "1a", 0, 0, 0.4822], ["Ir", "1b", 0.5, 0.5, 0.2769], ["Ga", "1b", 0.5, 0.5, 0.7171]], "relaxed_in": "r²SCAN", "starting_structure": "a calculated one from the Alexandria database"}, "ground_state": {"method": "r²SCAN", "program": "our DFT code", "energy_above_hull_meV_per_atom": 80, "magnetic_order": "none"}, "notes_on_the_results": {"notes": ["Within 1.5 eV of the Fermi level the density of states, per eV and atom and averaged over about 0.1 eV, is highest (2.09) at +1.40 eV. Within 1.5 eV of the Fermi level it is lowest (0.31) at −0.95 eV."]}, "run_times": {"this_property": ["Our DFT code, r²SCAN single point with density of states (4 atoms, 726 k-points, 4,410-point k-mesh for the density of states): 35 s on 4 vCPUs (AMD EPYC)."]}}